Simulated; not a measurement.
{"formula": "TlBa2YCu2O7", "space_group": "P4/mmm", "property": "shifts of the vibrations at Γ with pressure", "method": {"name": "harmonic modes at Γ, from force constants by displacements in r²SCAN, in cells with 2% less and more volume, with the shape and atoms relaxed, in the same magnetic order", "program": "The DFT code, with our own scripts for the modes and their slopes", "known_error": "We haven't tested a magnet's slopes against measurement, but in 14 insulators without moments, half of 62 measured slopes, all under 10 cm⁻¹ per GPa, were met within 0.4."}, "notes": ["A Grüneisen parameter is −d ln ν/d ln V, and a slope is that times the frequency over the bulk modulus, both at zero pressure and 0 K.", "A line whose frequency is imaginary or zero is given no shift.", "In our tests, two codes' Grüneisen parameters differed by up to 0.15 for lines above 170 cm⁻¹, and mostly by up to 0.4 for those from 90 to 150, and none under 90 was compared. For a line near 90 cm⁻¹ that pressure softens fast, they were −5.9 and −4.4.", "Polar modes are taken at their transverse frequencies.", "A negative frequency is an imaginary one.", "The vibrations are calculated without spin–orbit coupling, which can shift them with such heavy atoms.", "The remaining notes are on the crystal's structure and ground state.", "r²SCAN can choose the wrong magnetic order, or give one to a crystal that really has none."], "caution": "Some of these results are doubtful; see the notes after them.", "values": {"highest_mode_slope_cm-1_per_GPa": null, "highest_mode_gruneisen_parameter": null, "least_gruneisen_parameter_of_modes_from_50_cm-1": null, "modes": [{"frequency_cm-1": -141, "symmetry": "Eu", "allowed_in": "infrared", "gruneisen_parameter": null, "slope_cm-1_per_GPa": null, "kinetic_energy_and_motion": "O 78%, Tl 21%"}, {"frequency_cm-1": 63, "symmetry": "Eu", "allowed_in": "infrared", "gruneisen_parameter": null, "slope_cm-1_per_GPa": null, "kinetic_energy_and_motion": "Tl 32%, Y 24%, Cu 21%"}, {"frequency_cm-1": 67, "symmetry": "Eg", "allowed_in": "Raman", "gruneisen_parameter": null, "slope_cm-1_per_GPa": null, "kinetic_energy_and_motion": "Ba 86%"}, {"frequency_cm-1": 83, "symmetry": "A2u", "allowed_in": "infrared", "gruneisen_parameter": null, "slope_cm-1_per_GPa": null, "kinetic_energy_and_motion": "Cu 41%, Tl 34%"}, {"frequency_cm-1": 101, "symmetry": "Eu", "allowed_in": "infrared", "gruneisen_parameter": null, "slope_cm-1_per_GPa": null, "kinetic_energy_and_motion": "Ba 58%, Tl 21%"}, {"frequency_cm-1": 128, "symmetry": "A1g", "allowed_in": "Raman", "gruneisen_parameter": null, "slope_cm-1_per_GPa": null, "kinetic_energy_and_motion": "Cu 93%"}, {"frequency_cm-1": 135, "symmetry": "Eg", "allowed_in": "Raman", "gruneisen_parameter": null, "slope_cm-1_per_GPa": null, "kinetic_energy_and_motion": "Cu 68%, O 23%"}, {"frequency_cm-1": 140, "symmetry": "A2u", "allowed_in": "infrared", "gruneisen_parameter": null, "slope_cm-1_per_GPa": null, "kinetic_energy_and_motion": "Ba 58%, Tl 26%"}, {"frequency_cm-1": 140, "symmetry": "A1g", "allowed_in": "Raman", "gruneisen_parameter": null, "slope_cm-1_per_GPa": null, "kinetic_energy_and_motion": "Ba 94%"}, {"frequency_cm-1": 183, "symmetry": "Eu", "allowed_in": "infrared", "gruneisen_parameter": null, "slope_cm-1_per_GPa": null, "kinetic_energy_and_motion": "Y 57%, Cu 33%"}, {"frequency_cm-1": 192, "symmetry": "B2u", "allowed_in": "neither Raman nor infrared", "gruneisen_parameter": null, "slope_cm-1_per_GPa": null, "kinetic_energy_and_motion": "O 100%"}, {"frequency_cm-1": 201, "symmetry": "A2u", "allowed_in": "infrared", "gruneisen_parameter": null, "slope_cm-1_per_GPa": null, "kinetic_energy_and_motion": "Y 47%, Cu 32%, O 17%"}, {"frequency_cm-1": 240, "symmetry": "Eg", "allowed_in": "Raman", "gruneisen_parameter": null, "slope_cm-1_per_GPa": null, "kinetic_energy_and_motion": "O 95%"}, {"frequency_cm-1": 258, "symmetry": "Eu", "allowed_in": "infrared", "gruneisen_parameter": null, "slope_cm-1_per_GPa": null, "kinetic_energy_and_motion": "O 96%"}, {"frequency_cm-1": 313, "symmetry": "A2u", "allowed_in": "infrared", "gruneisen_parameter": null, "slope_cm-1_per_GPa": null, "kinetic_energy_and_motion": "O 71%, Y 24%"}, {"frequency_cm-1": 336, "symmetry": "B1g", "allowed_in": "Raman", "gruneisen_parameter": null, "slope_cm-1_per_GPa": null, "kinetic_energy_and_motion": "O 100%"}, {"frequency_cm-1": 347, "symmetry": "Eu", "allowed_in": "infrared", "gruneisen_parameter": null, "slope_cm-1_per_GPa": null, "kinetic_energy_and_motion": "O 84%"}, {"frequency_cm-1": 374, "symmetry": "Eg", "allowed_in": "Raman", "gruneisen_parameter": null, "slope_cm-1_per_GPa": null, "kinetic_energy_and_motion": "O 88%"}, {"frequency_cm-1": 406, "symmetry": "A2u", "allowed_in": "infrared", "gruneisen_parameter": null, "slope_cm-1_per_GPa": null, "kinetic_energy_and_motion": "O 93%"}, {"frequency_cm-1": 433, "symmetry": "A1g", "allowed_in": "Raman", "gruneisen_parameter": null, "slope_cm-1_per_GPa": null, "kinetic_energy_and_motion": "O 98%"}, {"frequency_cm-1": 468, "symmetry": "A1g", "allowed_in": "Raman", "gruneisen_parameter": null, "slope_cm-1_per_GPa": null, "kinetic_energy_and_motion": "O 98%"}, {"frequency_cm-1": 540, "symmetry": "A2u", "allowed_in": "infrared", "gruneisen_parameter": null, "slope_cm-1_per_GPa": null, "kinetic_energy_and_motion": "O 87%"}, {"frequency_cm-1": 585, "symmetry": "Eg", "allowed_in": "Raman", "gruneisen_parameter": null, "slope_cm-1_per_GPa": null, "kinetic_energy_and_motion": "O 87%; stretches Cu–O"}, {"frequency_cm-1": 593, "symmetry": "Eu", "allowed_in": "infrared", "gruneisen_parameter": null, "slope_cm-1_per_GPa": null, "kinetic_energy_and_motion": "O 87%; stretches Cu–O"}], "bulk_modulus_GPa": 111, "percent_change_of_axes_for_1_percent_of_volume": {"a": 0.24, "c": 0.52}}, "structure": {"cell": {"a": 3.842, "c": 12.591}, "sites": [["Tl", "1a", 0, 0, 0], ["Ba", "2h", 0.5, 0.5, 0.207], ["Y", "1d", 0.5, 0.5, 0.5], ["Cu", "2g", 0, 0, 0.3737], ["O", "1c", 0.5, 0.5, 0], ["O", "2g", 0, 0, 0.1649], ["O", "4i", 0, 0.5, 0.3865]], "relaxed_in": "r²SCAN", "starting_structure": "a calculated one from the Materials Project"}, "ground_state": {"method": "r²SCAN", "program": "dft", "energy_above_hull_meV_per_atom": 0, "magnetic_order": "antiferromagnetic"}, "notes_on_the_results": {"notes": ["An imaginary frequency means that in r²SCAN the crystal would distort along that vibration. Moving the atoms along the vibration at 141i cm⁻¹ would lower the space group to Amm2 or Pmm2, or further, depending on how its components are combined.", "No shift counts as a value, since the structure is unstable as calculated.", "Its harmonic spectrum, by frozen waves, has a mode of 141i cm⁻¹ at Γ, so the crystal may distort at 0 K, and all of this is for the undistorted structure.", "The remaining notes are on the crystal's structure and ground state.", "Without a U, the gap in r²SCAN of a compound with moments on an open d shell can be several times too narrow."]}, "run_times": {"this_property": ["r²SCAN relaxation in a fixed cell, 5 runs (26 atoms, 100 k-points, spin-polarised): from 26 s (3 steps) to 63 s (5 steps) on 16 vCPUs (AMD EPYC), summing to 3.3 min.", "r²SCAN finite-difference Γ-point phonons with their ground state, 3 runs (26 atoms, 64 k-points, spin-polarised): 8.0 to 9.8 min each on 16 vCPUs (Intel Xeon), summing to 27 min.", "Together these used 8.2 vCPU-hours."]}}